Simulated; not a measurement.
{"material": "amorphous Ga₀.₉Zn₀.₁O₁.₄₅ on InGaAs₂", "family": "amorphous insulators on silicon, germanium and other cubic channels", "design": {"channel": "InGaAs2", "host": "Ga", "guest": "Zn", "share": 0.1, "nitrogen": 0}, "what": "one periodic stack of amorphous Ga₀.₉Zn₀.₁O₁.₄₅ and InGaAs₂(001), with two interfaces", "formula": "Ga88In24Zn7As40O115", "method": "A stack is periodic, with two abrupt interfaces on InGaAs₂(001), and has no native oxide, interlayer, hydrogen or fixed charge. Both of the channel's faces end in Ga and In. The insulator has just enough extra anions to take the electrons of the faces' cut bonds. The channel is an unstrained, ordered cell of eight atoms, and not a random alloy. The insulator was melted and quenched between the faces by the learned potential PET-MAD, with every mass set to 25 u, under restraints that keep the channel whole, its back bonds free of anions, the anions apart and the film unpolarised. Then r²SCAN relaxed it for up to about eight steps at one k-point, with the channel's inner planes held, and lined up the two sides by the potentials at their atoms. The insulator's edges are medians over 6 cells of the glass alone, which PET-MAD quenched and r²SCAN relaxed. They are from PBE0 with 1/ε∞ of exact exchange, in one snapshot of PET-MAD's zero-point and 300 K vibrations. The channel's edges are HSE06's at r²SCAN's lattice, with the valence edge raised as spin–orbit coupling raises r²SCAN's. The code is our DFT code, but for the channel's lattice and spin–orbit shift and the glass's ε∞, which are VASP's.", "check_against_measurements": {"summary": "This method failed its check, against internal photoemission from one group on 12 channels and photoemission from seven groups on silicon. Between channels, a change in the insulator's conduction edge over the channel's valence edge was 0.68 eV off (root mean square), where 0.5 was allowed and predicting no change gives 0.70. A change of insulator was 0.69 eV off for electrons, against 0.64, and 0.87 for holes, against 0.92. Without silica, both were about twice as far off as predicting no change. Against internal photoemission, the conduction edges of insulators other than silica lay 0.5 eV too low on silicon, on average, and 0.5 eV too high on germanium. Barriers for holes were 0.7 eV too high on average, and Al₂O₃'s and HfO₂'s on silicon 0.9 to 2.3 eV too high. Nine of the alloy channels weren't compared, SiGe among them. The channel's gap, which the barrier for electrons subtracts, is unchecked, as are the density, the permittivity and the bonds.", "properties": {}}, "caveats": ["The potential feels no long-range field, and it sets where the ions near the interface end up, and so the interface's dipole. Melting eight pairs again in r²SCAN moved their mean barriers by up to 0.7 eV, and the standard errors leave that out.", "A stack has a gap if r²SCAN gives it over 0.3 eV at its one k-point. The others are averaged in, and the mean is unsound if they are the majority.", "By our own rule, a cell is partly crystallised if its cations' strongest Bragg peak is over half a perfect crystal's. Glassy ones have 0.15 to 0.4 of it, and some lie between.", "The hybrid's gaps of these glasses can miss those of real films by about 2 eV either way. Silica's is 9.9 eV against a measured 8.9 (Afanas'ev and Stesmans, 2000)."], "this_stack": {"electron_barrier_ev": 0.503, "hole_barrier_ev": 3.513, "r2scan_gap_at_one_k_point_ev": 0.917}, "mean_of_all_stacks": {"electron_barrier_ev": 0.676, "hole_barrier_ev": 3.341, "percent_with_a_gap": 100.0}, "partly_crystallised": false, "strongest_bragg_peak_of_the_cations": 0.14, "mean_atom_of_the_channel_faces": {"bonds_to_insulator_anions": 2.312, "bonds_to_insulator_cations": 0.062, "bonds_along_the_face": 0.0, "share_with_under_four_bonds": 0.0}, "largest_force_left_ev_angstrom": 0.28, "quench_ps": 14.7, "structure_from_learned_potential": {"lattice_angstrom": [[11.782, 0.0, 0.0], [0.0, 11.782, 0.0], [0.0, 0.0, 33.742]], "sites_fractional": [["Ga", 0.0049, 0.0395, 0.4453], ["In", 0.2468, 0.2287, 0.4407], ["Ga", 0.0469, 0.508, 0.4355], ["In", 0.2499, 0.764, 0.4509], ["Ga", 0.5, 0.0004, 0.4235], ["In", 0.7185, 0.2243, 0.4381], ["Ga", 0.5085, 0.5262, 0.4259], ["In", 0.7625, 0.7406, 0.4358], ["As", 0.134, 0.3673, 0.3917], ["As", 0.3789, 0.1292, 0.3875], ["As", 0.11, 0.8846, 0.4026], ["As", 0.3725, 0.6478, 0.3933], ["As", 0.6121, 0.3733, 0.3923], ["As", 0.8862, 0.1394, 0.3951], ["As", 0.634, 0.874, 0.3906], ["As", 0.9004, 0.6164, 0.3933], ["Ga", 0.0034, 0.2572, 0.3493], ["In", 0.2408, 0.9929, 0.3505], ["Ga", 0.0047, 0.7535, 0.3523], ["In", 0.2555, 0.5058, 0.3492], ["Ga", 0.4993, 0.2522, 0.3475], ["In", 0.7605, 0.0081, 0.3489], ["Ga", 0.5037, 0.754, 0.3495], ["In", 0.7544, 0.5013, 0.3502], ["As", 0.1151, 0.125, 0.3055], ["As", 0.385, 0.375, 0.3055], ["As", 0.1151, 0.625, 0.3055], ["As", 0.385, 0.875, 0.3055], ["As", 0.6151, 0.125, 0.3055], ["As", 0.885, 0.375, 0.3055], ["As", 0.6151, 0.625, 0.3055], ["As", 0.885, 0.875, 0.3055], ["Ga", 0.0, 0.0, 0.2619], ["In", 0.25, 0.25, 0.2619], ["Ga", 0.0, 0.5, 0.2619], ["In", 0.25, 0.75, 0.2619], ["Ga", 0.5, 0.0, 0.2619], ["In", 0.75, 0.25, 0.2619], ["Ga", 0.5, 0.5, 0.2619], ["In", 0.75, 0.75, 0.2619], ["As", 0.1151, 0.375, 0.2182], ["As", 0.385, 0.125, 0.2182], ["As", 0.1151, 0.875, 0.2182], ["As", 0.385, 0.625, 0.2182], ["As", 0.6151, 0.375, 0.2182], ["As", 0.885, 0.125, 0.2182], ["As", 0.6151, 0.875, 0.2182], ["As", 0.885, 0.625, 0.2182], ["Ga", 0.0, 0.25, 0.1746], ["In", 0.25, 0.0, 0.1746], ["Ga", 0.0, 0.75, 0.1746], ["In", 0.25, 0.5, 0.1746], ["Ga", 0.5, 0.25, 0.1746], ["In", 0.75, 0.0, 0.1746], ["Ga", 0.5, 0.75, 0.1746], ["In", 0.75, 0.5, 0.1746], ["As", 0.1151, 0.125, 0.1309], ["As", 0.385, 0.375, 0.1309], ["As", 0.1151, 0.625, 0.1309], ["As", 0.385, 0.875, 0.1309], ["As", 0.6151, 0.125, 0.1309], ["As", 0.885, 0.375, 0.1309], ["As", 0.6151, 0.625, 0.1309], ["As", 0.885, 0.875, 0.1309], ["Ga", 0.0014, 0.0012, 0.0856], ["In", 0.2479, 0.2498, 0.0845], ["Ga", 0.0074, 0.5025, 0.0832], ["In", 0.2426, 0.7566, 0.0842], ["Ga", 0.4953, 0.9998, 0.0863], ["In", 0.7534, 0.2496, 0.0896], ["Ga", 0.4965, 0.5063, 0.0888], ["In", 0.7557, 0.7453, 0.085], ["As", 0.1118, 0.3714, 0.0399], ["As", 0.3782, 0.1126, 0.0393], ["As", 0.1051, 0.882, 0.0359], ["As", 0.3881, 0.6329, 0.044], ["As", 0.6239, 0.3829, 0.051], ["As", 0.8906, 0.1359, 0.0442], ["As", 0.6185, 0.8766, 0.0434], ["As", 0.8814, 0.6291, 0.0328], ["Ga", 0.981, 0.2352, 0.9868], ["In", 0.2442, 0.9877, 0.9849], ["Ga", 0.9599, 0.7884, 0.9884], ["In", 0.2749, 0.4779, 0.0032], ["Ga", 0.5096, 0.2549, 0.0111], ["In", 0.7394, 0.0254, 0.0048], ["Ga", 0.5311, 0.7322, 0.9997], ["In", 0.7458, 0.4817, 0.9944], ["Ga", 0.1181, 0.6213, 0.8467], ["O", 0.3004, 0.0817, 0.9336], ["O", 0.636, 0.8063, 0.5054], ["O", 0.5817, 0.1138, 0.4537], ["O", 0.6391, 0.3981, 0.9534], ["O", 0.1294, 0.5057, 0.7692], ["O", 0.5027, 0.2095, 0.9133], ["O", 0.0704, 0.036, 0.5407], ["Ga", 0.5006, 0.488, 0.956], ["Ga", 0.9309, 0.9931, 0.932], ["Ga", 0.4879, 0.1483, 0.497], ["O", 0.371, 0.4864, 0.5592], ["O", 0.4861, 0.4718, 0.9008], ["O", 0.8214, 0.9175, 0.7292], ["O", 0.9178, 0.5373, 0.7038], ["Ga", 0.9043, 0.2575, 0.7945], ["O", 0.4185, 0.5559, 0.8175], ["O", 0.4883, 0.1101, 0.7931], ["O", 0.9066, 0.7363, 0.6457], ["O", 0.5813, 0.8895, 0.5842], ["O", 0.2832, 0.3472, 0.9145], ["O", 0.9161, 0.155, 0.8388], ["Ga", 0.597, 0.9204, 0.6364], ["Ga", 0.8579, 0.0565, 0.6347], ["O", 0.8911, 0.0181, 0.4816], ["O", 0.1322, 0.1211, 0.6193], ["O", 0.5331, 0.9628, 0.8864], ["O", 0.6183, 0.6333, 0.442], ["Ga", 0.6568, 0.3856, 0.6322], ["O", 0.7605, 0.3052, 0.4917], ["O", 0.2347, 0.8834, 0.8709], ["Ga", 0.4853, 0.2098, 0.6429], ["O", 0.523, 0.6365, 0.5862], ["O", 0.129, 0.7431, 0.8113], ["O", 0.4672, 0.5114, 0.4799], ["Ga", 0.6662, 0.5685, 0.5817], ["O", 0.9599, 0.6508, 0.8482], ["O", 0.3037, 0.3072, 0.7852], ["O", 0.452, 0.3126, 0.8399], ["Ga", 0.0675, 0.5898, 0.7311], ["Ga", 0.1086, 0.9691, 0.6366], ["O", 0.3358, 0.5634, 0.9494], ["Ga", 0.1575, 0.3543, 0.7654], ["Zn", 0.3637, 0.7278, 0.9288], ["O", 0.8598, 0.7143, 0.4839], ["Ga", 0.4248, 0.3326, 0.8924], ["O", 0.7338, 0.7974, 0.8887], ["Ga", 0.836, 0.6328, 0.5271], ["O", 0.1939, 0.6643, 0.8934], ["Ga", 0.2222, 0.8505, 0.5613], ["Ga", 0.6806, 0.4437, 0.7963], ["Ga", 0.2187, 0.5099, 0.9134], ["Ga", 0.5143, 0.575, 0.8595], ["O", 0.4134, 0.1909, 0.5932], ["O", 0.1316, 0.4952, 0.547], ["Ga", 0.2082, 0.2178, 0.9315], ["O", 0.6418, 0.411, 0.5792], ["Ga", 0.5284, 0.1182, 0.7417], ["Ga", 0.131, 0.3595, 0.52], ["O", 0.0143, 0.4062, 0.4773], ["O", 0.1419, 0.3014, 0.7155], ["O", 0.8459, 0.8924, 0.5614], ["O", 0.5935, 0.6002, 0.9786], ["O", 0.5762, 0.8186, 0.7469], ["O", 0.1369, 0.1926, 0.8823], ["O", 0.0573, 0.3011, 0.804], ["Ga", 0.2133, 0.0876, 0.5178], ["O", 0.8001, 0.3637, 0.8202], ["Ga", 0.2619, 0.2115, 0.6051], ["O", 0.2418, 0.8802, 0.7549], ["Zn", 0.952, 0.7881, 0.5923], ["O", 0.5075, 0.2969, 0.512], ["O", 0.3773, 0.7471, 0.7129], ["O", 0.1583, 0.4692, 0.8603], ["Ga", 0.6949, 0.2132, 0.6895], ["O", 0.5195, 0.2364, 0.7038], ["O", 0.9764, 0.4947, 0.6258], ["O", 0.8932, 0.3666, 0.9747], ["O", 0.3272, 0.1773, 0.6665], ["O", 0.4354, 0.9993, 0.723], ["Ga", 0.8718, 0.1873, 0.8904], ["O", 0.6828, 0.1096, 0.7316], ["O", 0.8655, 0.9164, 0.974], ["Ga", 0.9582, 0.4404, 0.9322], ["O", 0.1404, 0.0139, 0.8188], ["O", 0.4232, 0.3714, 0.9848], ["O", 0.8716, 0.483, 0.5424], ["O", 0.2315, 0.9251, 0.6706], ["O", 0.8378, 0.5252, 0.9101], ["Ga", 0.8945, 0.361, 0.5089], ["O", 0.9524, 0.3405, 0.887], ["Ga", 0.7158, 0.864, 0.7691], ["Ga", 0.1847, 0.0363, 0.8726], ["O", 0.1013, 0.4747, 0.9462], ["Ga", 0.418, 0.4154, 0.7986], ["Ga", 0.9594, 0.7541, 0.8059], ["O", 0.9192, 0.8982, 0.8271], ["O", 0.7258, 0.5354, 0.6347], ["O", 0.4168, 0.9028, 0.4567], ["Ga", 0.5236, 0.4074, 0.7108], ["Ga", 0.5731, 0.6463, 0.4938], ["Ga", 0.2623, 0.32, 0.6851], ["Ga", 0.3539, 0.024, 0.6779], ["Ga", 0.0428, 0.1639, 0.5733], ["O", 0.7597, 0.694, 0.5726], ["O", 0.5212, 0.0208, 0.5261], ["O", 0.9974, 0.2871, 0.5418], ["O", 0.5202, 0.5715, 0.7068], ["Ga", 0.0857, 0.3268, 0.8571], ["O", 0.131, 0.189, 0.9763], ["O", 0.7457, 0.9443, 0.6482], ["Ga", 0.2313, 0.8685, 0.8135], ["O", 0.3385, 0.0984, 0.8575], ["Ga", 0.9886, 0.0337, 0.8126], ["Zn", 0.6459, 0.384, 0.5231], ["O", 0.3964, 0.872, 0.8069], ["O", 0.4365, 0.7226, 0.5083], ["Ga", 0.1412, 0.8147, 0.9129], ["O", 0.1966, 0.2245, 0.5533], ["Ga", 0.7802, 0.9177, 0.8559], ["O", 0.5516, 0.394, 0.7677], ["Ga", 0.5881, 0.7117, 0.7059], ["Ga", 0.7011, 0.8333, 0.5553], ["Ga", 0.644, 0.2512, 0.9364], ["O", 0.752, 0.5205, 0.7559], ["Zn", 0.8738, 0.6879, 0.8974], ["O", 0.5417, 0.7857, 0.6585], ["O", 0.2577, 0.3619, 0.4871], ["O", 0.1267, 0.118, 0.4679], ["O", 0.3352, 0.7561, 0.5863], ["Zn", 0.5161, 0.9659, 0.8273], ["O", 0.8487, 0.2882, 0.7446], ["O", 0.183, 0.6516, 0.7004], ["Zn", 0.4448, 0.0297, 0.5769], ["O", 0.2589, 0.3581, 0.6297], ["O", 0.6461, 0.2183, 0.6364], ["Zn", 0.1046, 0.6417, 0.5143], ["O", 0.2057, 0.7741, 0.514], ["O", 0.657, 0.5098, 0.8457], ["O", 0.6292, 0.1624, 0.9811], ["O", 0.4945, 0.3833, 0.6447], ["Ga", 0.8236, 0.4197, 0.7213], ["Ga", 0.3929, 0.644, 0.5523], ["Ga", 0.3782, 0.4548, 0.6151], ["O", 0.8973, 0.1064, 0.5855], ["Ga", 0.7772, 0.421, 0.8728], ["O", 0.7931, 0.7409, 0.7894], ["O", 0.478, 0.0249, 0.6413], ["Ga", 0.8431, 0.0752, 0.7284], ["O", 0.9651, 0.9591, 0.6588], ["Ga", 0.8722, 0.583, 0.6498], ["Ga", 0.3748, 0.1916, 0.8163], ["O", 0.6704, 0.5569, 0.5221], ["O", 0.7387, 0.2737, 0.8938], ["O", 0.6801, 0.9463, 0.8142], ["O", 0.2498, 0.8302, 0.9529], ["O", 0.7472, 0.7172, 0.7017], ["O", 0.074, 0.9688, 0.9121], ["O", 0.9171, 0.1499, 0.9428], ["Ga", 0.4144, 0.8607, 0.7532], ["Ga", 0.4437, 0.7139, 0.6249], ["O", 0.3561, 0.4308, 0.7104], ["O", 0.9434, 0.1051, 0.7669], ["O", 0.4871, 0.7087, 0.8846], ["O", 0.1062, 0.8596, 0.5979], ["O", 0.3359, 0.1386, 0.487], ["O", 0.9937, 0.7571, 0.9347], ["O", 0.6937, 0.3757, 0.6909], ["Ga", 0.9186, 0.0007, 0.5335], ["Ga", 0.8256, 0.6547, 0.7446], ["Ga", 0.2243, 0.8013, 0.7098], ["Ga", 0.4946, 0.8803, 0.5028], ["Ga", 0.841, 0.8439, 0.6787], ["Ga", 0.3533, 0.5902, 0.6997], ["O", 0.9759, 0.7042, 0.7513], ["O", 0.503, 0.8132, 0.9537], ["O", 0.1366, 0.616, 0.4592], ["O", 0.3599, 0.5909, 0.6436], ["O", 0.9848, 0.6677, 0.5541], ["Ga", 0.4313, 0.0707, 0.9025], ["O", 0.294, 0.987, 0.5531], ["Ga", 0.0002, 0.5164, 0.575], ["O", 0.8405, 0.1498, 0.6787], ["Ga", 0.393, 0.4035, 0.5098], ["Ga", 0.582, 0.8179, 0.9056], ["O", 0.8197, 0.0241, 0.8933]]}, "structure_after_r2scan": {"lattice_angstrom": [[11.782, 0.0, 0.0], [0.0, 11.782, 0.0], [0.0, 0.0, 33.742]], "sites_fractional": [["Ga", 0.0019, 0.0124, 0.4357], ["In", 0.2358, 0.2144, 0.4401], ["Ga", 0.0346, 0.498, 0.4359], ["In", 0.2453, 0.7328, 0.4518], ["Ga", 0.4992, 0.9978, 0.4233], ["In", 0.7059, 0.2185, 0.4365], ["Ga", 0.5142, 0.5238, 0.4259], ["In", 0.7689, 0.7667, 0.4444], ["As", 0.1277, 0.3621, 0.3924], ["As", 0.3783, 0.1282, 0.3877], ["As", 0.1184, 0.8674, 0.3998], ["As", 0.3745, 0.6407, 0.3935], ["As", 0.6115, 0.3711, 0.391], ["As", 0.882, 0.1382, 0.3952], ["As", 0.6349, 0.8726, 0.3916], ["As", 0.8926, 0.6232, 0.3986], ["Ga", 0.0006, 0.2549, 0.3489], ["In", 0.2426, 0.9908, 0.3501], ["Ga", 0.0016, 0.7471, 0.3522], ["In", 0.252, 0.5005, 0.3497], ["Ga", 0.4972, 0.2505, 0.3468], ["In", 0.7586, 0.0068, 0.3488], ["Ga", 0.5041, 0.7539, 0.3497], ["In", 0.7566, 0.5045, 0.3516], ["As", 0.1151, 0.125, 0.3055], ["As", 0.385, 0.375, 0.3055], ["As", 0.1151, 0.625, 0.3055], ["As", 0.385, 0.875, 0.3055], ["As", 0.6151, 0.125, 0.3055], ["As", 0.885, 0.375, 0.3055], ["As", 0.6151, 0.625, 0.3055], ["As", 0.885, 0.875, 0.3055], ["Ga", 0.0, 0.0, 0.2619], ["In", 0.25, 0.25, 0.2619], ["Ga", 0.0, 0.5, 0.2619], ["In", 0.25, 0.75, 0.2619], ["Ga", 0.5, 0.0, 0.2619], ["In", 0.75, 0.25, 0.2619], ["Ga", 0.5, 0.5, 0.2619], ["In", 0.75, 0.75, 0.2619], ["As", 0.1151, 0.375, 0.2182], ["As", 0.385, 0.125, 0.2182], ["As", 0.1151, 0.875, 0.2182], ["As", 0.385, 0.625, 0.2182], ["As", 0.6151, 0.375, 0.2182], ["As", 0.885, 0.125, 0.2182], ["As", 0.6151, 0.875, 0.2182], ["As", 0.885, 0.625, 0.2182], ["Ga", 0.0, 0.25, 0.1746], ["In", 0.25, 0.0, 0.1746], ["Ga", 0.0, 0.75, 0.1746], ["In", 0.25, 0.5, 0.1746], ["Ga", 0.5, 0.25, 0.1746], ["In", 0.75, 0.0, 0.1746], ["Ga", 0.5, 0.75, 0.1746], ["In", 0.75, 0.5, 0.1746], ["As", 0.1151, 0.125, 0.1309], ["As", 0.385, 0.375, 0.1309], ["As", 0.1151, 0.625, 0.1309], ["As", 0.385, 0.875, 0.1309], ["As", 0.6151, 0.125, 0.1309], ["As", 0.885, 0.375, 0.1309], ["As", 0.6151, 0.625, 0.1309], ["As", 0.885, 0.875, 0.1309], ["Ga", 0.0013, 0.9987, 0.0862], ["In", 0.2474, 0.2491, 0.085], ["Ga", 0.0078, 0.4995, 0.0837], ["In", 0.242, 0.756, 0.0848], ["Ga", 0.4943, 0.9994, 0.0868], ["In", 0.7533, 0.2492, 0.0904], ["Ga", 0.4965, 0.5049, 0.0896], ["In", 0.7564, 0.7439, 0.0854], ["As", 0.1074, 0.366, 0.04], ["As", 0.3718, 0.1066, 0.04], ["As", 0.0978, 0.8737, 0.037], ["As", 0.3837, 0.6269, 0.0451], ["As", 0.6188, 0.3777, 0.0519], ["As", 0.8855, 0.129, 0.0456], ["As", 0.6132, 0.8704, 0.0447], ["As", 0.8786, 0.6216, 0.0335], ["Ga", 0.9665, 0.2225, 0.9875], ["In", 0.2293, 0.9823, 0.9866], ["Ga", 0.9503, 0.7794, 0.9894], ["In", 0.2726, 0.4705, 0.0046], ["Ga", 0.5042, 0.247, 0.0133], ["In", 0.7335, 0.018, 0.0067], ["Ga", 0.5264, 0.7226, 0.0025], ["In", 0.7423, 0.4718, 0.9962], ["Ga", 0.0954, 0.6097, 0.849], ["O", 0.2858, 0.0737, 0.9359], ["O", 0.6464, 0.8038, 0.5034], ["O", 0.5737, 0.1098, 0.4561], ["O", 0.636, 0.3861, 0.9548], ["O", 0.1154, 0.483, 0.7634], ["O", 0.488, 0.1966, 0.9164], ["O", 0.0398, 0.9889, 0.5317], ["Ga", 0.5026, 0.4768, 0.9586], ["Ga", 0.9166, 0.9811, 0.9326], ["Ga", 0.4705, 0.1385, 0.4979], ["O", 0.3449, 0.4862, 0.5557], ["O", 0.4759, 0.458, 0.9045], ["O", 0.7951, 0.9026, 0.731], ["O", 0.8907, 0.5203, 0.7052], ["Ga", 0.8824, 0.2452, 0.7958], ["O", 0.3928, 0.5434, 0.8241], ["O", 0.4615, 0.0937, 0.7954], ["O", 0.8865, 0.72, 0.649], ["O", 0.5765, 0.8661, 0.5824], ["O", 0.2656, 0.338, 0.9177], ["O", 0.8983, 0.1434, 0.84], ["Ga", 0.5785, 0.8991, 0.6343], ["Ga", 0.837, 0.0453, 0.6382], ["O", 0.8885, 0.935, 0.4635], ["O", 0.109, 0.0919, 0.6129], ["O", 0.5136, 0.9491, 0.8882], ["O", 0.6233, 0.6319, 0.4429], ["Ga", 0.6281, 0.3722, 0.6321], ["O", 0.7405, 0.3022, 0.4896], ["O", 0.214, 0.8701, 0.8702], ["Ga", 0.4534, 0.201, 0.6355], ["O", 0.5051, 0.6167, 0.5845], ["O", 0.1052, 0.7285, 0.8123], ["O", 0.4628, 0.5042, 0.4796], ["Ga", 0.6511, 0.5558, 0.5817], ["O", 0.9372, 0.6369, 0.8496], ["O", 0.282, 0.2946, 0.7889], ["O", 0.4283, 0.2986, 0.8444], ["Ga", 0.0441, 0.5727, 0.7296], ["Ga", 0.0861, 0.9526, 0.6379], ["O", 0.3169, 0.5553, 0.9502], ["Ga", 0.1395, 0.3314, 0.7639], ["Zn", 0.3506, 0.7171, 0.9348], ["O", 0.8695, 0.7331, 0.496], ["Ga", 0.4084, 0.3212, 0.8975], ["O", 0.7164, 0.7847, 0.8909], ["Ga", 0.835, 0.6176, 0.531], ["O", 0.1713, 0.6531, 0.8946], ["Ga", 0.2058, 0.8268, 0.565], ["Ga", 0.6597, 0.4333, 0.7991], ["Ga", 0.2, 0.5018, 0.9152], ["Ga", 0.496, 0.5633, 0.8636], ["O", 0.3792, 0.1678, 0.5886], ["O", 0.1129, 0.45, 0.5515], ["Ga", 0.1907, 0.2062, 0.9319], ["O", 0.635, 0.397, 0.5788], ["Ga", 0.499, 0.105, 0.7442], ["Ga", 0.1094, 0.3255, 0.518], ["O", 0.9986, 0.3955, 0.4774], ["O", 0.1334, 0.2654, 0.7157], ["O", 0.8456, 0.8793, 0.5614], ["O", 0.5904, 0.5922, 0.98], ["O", 0.552, 0.7984, 0.7484], ["O", 0.1227, 0.183, 0.8819], ["O", 0.0358, 0.2902, 0.8036], ["Ga", 0.1919, 0.0587, 0.5128], ["O", 0.7814, 0.3545, 0.8218], ["Ga", 0.2268, 0.191, 0.5985], ["O", 0.2202, 0.8602, 0.755], ["Zn", 0.9377, 0.7671, 0.596], ["O", 0.4853, 0.2887, 0.5132], ["O", 0.3559, 0.73, 0.7119], ["O", 0.1387, 0.4577, 0.8611], ["Ga", 0.6586, 0.1967, 0.6909], ["O", 0.496, 0.2302, 0.71], ["O", 0.9514, 0.4775, 0.6291], ["O", 0.8805, 0.3537, 0.9756], ["O", 0.3183, 0.1596, 0.6657], ["O", 0.4145, 0.9831, 0.7226], ["Ga", 0.8541, 0.1747, 0.8915], ["O", 0.652, 0.0917, 0.7336], ["O", 0.8574, 0.9078, 0.9761], ["Ga", 0.9419, 0.4268, 0.9324], ["O", 0.118, 0.0002, 0.8186], ["O", 0.4195, 0.3656, 0.9867], ["O", 0.8622, 0.4641, 0.5432], ["O", 0.2099, 0.9118, 0.6716], ["O", 0.8207, 0.5132, 0.9117], ["Ga", 0.8772, 0.3449, 0.5076], ["O", 0.9352, 0.3275, 0.8876], ["Ga", 0.6908, 0.8464, 0.7706], ["Ga", 0.1646, 0.0235, 0.8723], ["O", 0.0813, 0.4665, 0.9469], ["Ga", 0.392, 0.4041, 0.8046], ["Ga", 0.9364, 0.7386, 0.8069], ["O", 0.8967, 0.8839, 0.8274], ["O", 0.6997, 0.5224, 0.6361], ["O", 0.4245, 0.8961, 0.4558], ["Ga", 0.4979, 0.3928, 0.7171], ["Ga", 0.5715, 0.6367, 0.4937], ["Ga", 0.2455, 0.2976, 0.6825], ["Ga", 0.3385, 0.0049, 0.6759], ["Ga", 0.9989, 0.1147, 0.5647], ["O", 0.7539, 0.6785, 0.5754], ["O", 0.5061, 0.012, 0.5282], ["O", 0.9716, 0.2437, 0.5322], ["O", 0.4954, 0.5535, 0.7076], ["Ga", 0.0674, 0.3157, 0.8569], ["O", 0.1137, 0.1726, 0.9762], ["O", 0.724, 0.9283, 0.6495], ["Ga", 0.2084, 0.8527, 0.8135], ["O", 0.3199, 0.0809, 0.8596], ["Ga", 0.9656, 0.0203, 0.8133], ["Zn", 0.6275, 0.3711, 0.523], ["O", 0.3733, 0.8561, 0.8069], ["O", 0.4444, 0.7212, 0.509], ["Ga", 0.1274, 0.8043, 0.9136], ["O", 0.1673, 0.1909, 0.5471], ["Ga", 0.7596, 0.9036, 0.8573], ["O", 0.5252, 0.3874, 0.773], ["Ga", 0.5655, 0.6934, 0.7069], ["Ga", 0.7013, 0.8199, 0.5561], ["Ga", 0.6318, 0.2388, 0.9381], ["O", 0.7234, 0.5063, 0.7565], ["Zn", 0.8575, 0.6763, 0.8999], ["O", 0.5282, 0.7635, 0.6583], ["O", 0.2407, 0.3484, 0.4868], ["O", 0.1122, 0.0955, 0.464], ["O", 0.3315, 0.7546, 0.5896], ["Zn", 0.4908, 0.948, 0.8296], ["O", 0.8209, 0.2759, 0.7469], ["O", 0.1597, 0.6373, 0.6993], ["Zn", 0.4142, 0.0058, 0.5752], ["O", 0.2336, 0.3348, 0.6265], ["O", 0.6111, 0.2013, 0.6378], ["Zn", 0.1083, 0.5948, 0.5196], ["O", 0.2215, 0.7185, 0.5232], ["O", 0.6381, 0.4995, 0.8483], ["O", 0.6221, 0.1538, 0.9835], ["O", 0.4639, 0.3656, 0.6366], ["Ga", 0.793, 0.4039, 0.7218], ["Ga", 0.3691, 0.648, 0.5491], ["Ga", 0.3458, 0.4419, 0.6101], ["O", 0.8689, 0.1115, 0.593], ["Ga", 0.7586, 0.4095, 0.8747], ["O", 0.7713, 0.7243, 0.7902], ["O", 0.4507, 0.993, 0.6363], ["Ga", 0.811, 0.0615, 0.7309], ["O", 0.9438, 0.9442, 0.6612], ["Ga", 0.8457, 0.568, 0.6514], ["Ga", 0.3533, 0.1789, 0.8196], ["O", 0.6693, 0.5499, 0.5225], ["O", 0.7211, 0.2603, 0.8942], ["O", 0.6559, 0.9275, 0.8161], ["O", 0.2352, 0.8235, 0.9533], ["O", 0.7244, 0.7012, 0.7031], ["O", 0.0596, 0.9601, 0.9124], ["O", 0.8994, 0.1376, 0.9435], ["Ga", 0.3914, 0.8445, 0.7532], ["Ga", 0.4315, 0.6896, 0.6251], ["O", 0.3329, 0.4129, 0.7083], ["O", 0.9142, 0.0909, 0.7685], ["O", 0.4707, 0.6967, 0.8884], ["O", 0.0902, 0.8369, 0.601], ["O", 0.3204, 0.1199, 0.4861], ["O", 0.9785, 0.75, 0.9351], ["O", 0.6656, 0.3604, 0.6908], ["Ga", 0.9202, 0.8901, 0.5137], ["Ga", 0.8034, 0.6375, 0.7454], ["Ga", 0.2039, 0.786, 0.7086], ["Ga", 0.5008, 0.8744, 0.5017], ["Ga", 0.8173, 0.8299, 0.6804], ["Ga", 0.3281, 0.5724, 0.6982], ["O", 0.9541, 0.6834, 0.7528], ["O", 0.4912, 0.8034, 0.957], ["O", 0.127, 0.599, 0.4628], ["O", 0.337, 0.5724, 0.6423], ["O", 0.9837, 0.6424, 0.5584], ["Ga", 0.4145, 0.0591, 0.9048], ["O", 0.2686, 0.9605, 0.5488], ["Ga", 0.985, 0.4893, 0.5788], ["O", 0.8067, 0.1355, 0.6819], ["Ga", 0.3751, 0.3999, 0.5077], ["Ga", 0.5655, 0.8062, 0.9084], ["O", 0.804, 0.0097, 0.894]]}, "definitions": "The barrier for holes is the channel's valence edge less the insulator's, and that for electrons is the insulator's conduction edge less the channel's. By our own rule, the glass's valence edge passes over one filled level for every 20 anions, which in oxides usually puts it 0.2 to 0.7 eV under the highest, and with nitrogen can put it further. Its conduction edge passes over up to as many empty levels that are spread over fewer than ten atoms.", "run_times": ["r²SCAN and HSE06 on the channel's crystal in our DFT code (8 atoms): 279 s on 16 vCPUs (AMD EPYC).", "melt, quench and vibrations of the glass with PET-MAD, 6 runs (125 atoms): 3,439 to 6,053 s each on 4 vCPUs (AMD EPYC).", "r²SCAN relaxation of the glass in our DFT code, 6 runs (125 atoms): 181 to 2,548 s each on 16 vCPUs (AMD EPYC, Intel Xeon).", "levels of the glass in our DFT code, once with HSE06 and twice with dielectric-dependent PBE0, 6 runs (125 atoms): 420 to 865 s each on 16 vCPUs (AMD EPYC, Intel Xeon).", "melt and quench of the insulator on the channel with PET-MAD, 10 runs (274 atoms): 1,322 to 1,615 s each on 16 vCPUs (AMD EPYC).", "r²SCAN relaxation of the stack in our DFT code, 10 runs (274 atoms): 302 to 954 s each on 16 vCPUs (AMD EPYC, Intel Xeon)."]}